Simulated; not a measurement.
{"formula": "Pd2NiGa", "space_group": "Fm-3m", "property": "optical response and colour of a metal", "method": {"name": "r²SCAN", "program": "dft", "known_error": "In our tests on 21 metals, its reflectance near 633 nm missed the measured one by 4 percentage points in the median, but by 19 to 28 in copper, TiN and AuAl₂, and in an earlier test by 38 in VN."}, "notes": ["The spectrum is that of independent particles, without local fields or spin–orbit coupling. The free electrons' damping isn't calculated, but taken as 0.1 eV. The transitions between bands are smeared by 0.1 eV, and their lifetimes, which would smooth peaks and dips, are left out.", "A reflectance is a flat surface's at normal incidence, and the colour is that of its mirror reflection in daylight. They and ε are means over polarisations. The film is free-standing and has that mean ε, and the sunlight is AM1.5G. The sphere is far smaller than the wavelength, and a value for a range is a mean over photon energy. The dip is the lowest clear local minimum from 390 to 750 nm, and its place is only rough.", "These are the figures of the magnetic order that is given, and can change much with that order. The plasma energy and colour can be far off if the moments are false. Its magnetic order, with its orbitals, has less symmetry than the structure, and so adds to any difference between polarisations. Domains, or warmth, would average that part out.", "The lowest plasmon is taken as the first energy at which ε₁ rises through zero with an ε₂ under 2, or under 5 if that zero is sharp."], "caution": "The crystal's structure or ground state is in some doubt; see the notes after the results.", "structure": {"cell": {"a": 5.993}, "sites": [["Pd", "8c", 0.25, 0.25, 0.25], ["Ni", "4a", 0, 0, 0], ["Ga", "4b", 0.5, 0.5, 0.5]], "relaxed_in": "r²SCAN", "starting_structure": "a calculated one from the Alexandria database"}, "values": {"unscreened_plasma_energy_of_free_electrons_eV": 4.48, "polarisation_of_plasmon_and_onset": "in the direction in which the crystal conducts best", "lowest_plasmon_eV": null, "interband_onset_eV": null, "reflectance_percent": {"450 nm": 53, "550 nm": 49, "633 nm": 44, "650 nm": 45}, "permittivity_at_633_nm": {"ε1": 1.4, "ε2": 12}, "dip_in_reflectance": {"wavelength_nm": 620, "reflectance_percent": 43}, "interband_ε2": {"0.5 eV": 100, "0.75 eV": 50, "1 eV": 31, "1.25 eV": 21, "1.5 eV": 15, "2 eV": 13, "3 eV": 13, "5 eV": 6.8}, "colour_CIELAB": {"L*": 75, "a*": -4, "b*": -5, "C*": 6}, "sunlight_absorbed_by_an_opaque_piece_percent": 40, "daylight_through_a_10_nm_film_percent": 27, "width_of_hyperbolic_range_eV": null, "absorption_of_a_small_sphere_in_water_um2_per_um3": {"400 to 700 nm": 17, "700 to 1350 nm": 7.0}, "mean_interband_ε2_from_800_to_2500_nm": 38}, "ground_state": {"method": "r²SCAN", "program": "dft", "energy_above_hull_meV_per_atom": 105, "magnetic_order": "antiferromagnetic", "kind_of_order_is_decided_in_this_method": false}, "notes_on_the_results": {"notes": ["The free electrons' plasma energy is 4.48 eV (4.9 at 55° from c, 4.3 at 38° from c and 4.3 at 37° from b). The plasmon is given for light polarised in the direction in which the crystal conducts best. That polarisation's ε₁ first rises through zero at 1.90 eV, but with an ε₂ of 12 that is too damped to count as a plasmon. That polarisation has no plasmon up to 24 eV.", "Up to 8 eV, the mean ε₂ of the transitions between bands has local peaks of 18 at 2.4 eV and 6.7 at 5.0 eV. For light polarised in the direction in which the crystal conducts best, the ε₂ of the transitions between bands is already over 1 at 0.3 eV, the lowest energy that is looked at, so no onset is given.", "Between 0.5 and 5 eV, a small sphere of it in water absorbs with its most prominent peak at 4.32 eV, where its cross-section for each volume is 65 μm² per μm³ and ε is −0.74 + 5.8i. The sphere's plasmon needs ε₁ near −3.5 and a small ε₂.", "The order of its spins splits polarisations that the structure makes alike, so its contrast between polarisations and any hyperbolic range may owe something to that order, and aren't given as values.", "The remaining notes are on the crystal's structure and ground state.", "The magnetic order is undecided, since the lowest states are too close to rank with confidence. DFT often gives a metal weak moments that the real one lacks, so this one's may not be real."]}, "run_times": {"this_property": ["r²SCAN single point with independent-particle optics (8 atoms, 2,048 k-points, 135 bands, k·p interpolation between the k-points, spin-polarised): 2.4 min on 16 vCPUs (Intel Xeon)."]}}